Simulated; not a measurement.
{"formula": "CaEuH2I2", "space_group": "P4mm", "property": "band gap", "method": {"name": "HSE06, without phonons or spin–orbit coupling, but for the values that name the coupling", "program": "our DFT code", "known_error": "In our tests on three rock-salt chalcogenides of divalent europium, HSE06's gap was 1 to 1.5 eV narrower than the measured one, and we have no test on its other compounds."}, "notes": ["The least direct gap is taken within one spin.", "With divalent europium this gap depends on the code: VASP's is usually about 0.3 eV narrower than our DFT code's.", "HSE06's band edges were sought on its k-mesh, at points where the ground state's bands lie at or near their edges, and where its own levels pointed to a narrower gap. So a place that symmetry doesn't fix is usually taken from those bands, and is only rough.", "That is with the moments along c, and is only an estimate, since a magnet's band edges may be other states in the two methods.", "Coordinates of k are in the reciprocal axes of the conventional cell.", "The remaining notes are on the crystal's structure and ground state.", "r²SCAN can make the volume of a compound of divalent Eu 5% too small.", "r²SCAN puts europium's filled 4f states too high, so the real gap may be much wider than r²SCAN's.", "r²SCAN+rVV10 can choose the wrong magnetic order, or give one to a crystal that really has none."], "caution": "The crystal's structure or ground state is in some doubt; see the notes after the results.", "structure": {"cell": {"a": 4.092, "c": 8.664}, "sites": [["Ca", "1a", 0, 0, 0], ["Eu", "1b", 0.5, 0.5, 0.2859], ["H", "2c", 0.5, 0, 0.1382], ["I", "1a", 0, 0, 0.469], ["I", "1b", 0.5, 0.5, 0.8254]], "relaxed_in": "r²SCAN+rVV10", "starting_structure": "a calculated one from the Open Quantum Materials Database"}, "values": {"band_gap_eV": 2.62, "gap_type": "indirect", "valence_top_at": "near k = (0.28, 0, 0.48)", "conduction_bottom_at": "M", "least_direct_gap_eV": 2.71, "least_direct_gap_at": "M", "band_gap_with_spin_orbit_eV": 2.4}, "ground_state": {"method": "r²SCAN+rVV10", "program": "our DFT code", "energy_above_hull_meV_per_atom": 4, "band_gap_eV": 0.94, "band_gap_with_spin_orbit_eV": 0.71, "magnetic_order": "ferromagnetic", "kind_of_order_is_decided_in_this_method": false}, "notes_on_the_results": {"notes": ["Both edges belong to the majority spin.", "The gap with spin–orbit coupling is HSE06's, less the 0.22 eV that the coupling takes from the gap in r²SCAN+rVV10 on this structure.", "The remaining notes are on the crystal's structure and ground state.", "The magnetic order is undecided, since the lowest states are too close to rank with confidence."]}, "run_times": {"this_property": ["Our DFT code, HSE06 single point with band energies (6 atoms, 75 k-points, bands at 9 k-points, spin-polarised): 36 s on 16 vCPUs (Intel Xeon)."]}}